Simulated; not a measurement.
{"material": "amorphous SiO₂/largely crystalline HfO₂ with an oxide layer of 75% La and 25% Lu", "family": "dipole layers between amorphous silica and largely crystalline hafnia", "design": {"dopant": "Lu", "codopant": "La", "share": 75}, "added_cations_1e14_per_cm2": {"La": 5.44, "Lu": 1.81}, "method": "Learned potentials made this structure. NEP89 quenched the two films, and PET-MAD relaxed them, and then, with every mass set to 25 u, melted the middle of the stack at 5000 K, held it at 3200 K for 4.5 ps, cooled it to 1400 K in 9 ps and then to 100 K, and relaxed it. r²SCAN at 500 eV (PAW, Γ point, dipole correction) then relaxed it for up to 12 steps, towards 0.12 eV/Å. Atoms tagged 0 stayed where the potentials put them, and those tagged 2 moved as one body. The undoped stacks' and crystalline oxides' values were calculated beforehand in the DFT code, with the same PAW files. A threshold shift is the vacuum step of a blank, which is the same stack with a layer of HfO₂, less this stack's.", "check_against_measurements": "This method missed its check: for six elements, differences between mean shifts were 0.32 V off, where 0.25 was allowed and predicting no change gives 0.44. That supports a large change's direction, and not its size. The other quantities are unchecked. No measured shift was compared for Lu.", "limits": "There is no silicon channel, gate metal or fixed charge, and the layer was put at the interface by hand. The potentials have no explicit long-range electrostatics. PET-MAD's energies favour large dipoles more than r²SCAN's do, so it probably exaggerates differences between layers. The slab's free faces can set its gap. The melt's height is fixed by an assumed volume for each oxide, which the added thickness mostly repeats.", "note": "This is one small glass. Its step scatters from glass to glass by 0.6 to 1.2 V, depending on the layer, so only the mean of many is a prediction. A state's shares are as the DFT code divides it among the atoms, and another division would give other shares.", "zero_of_the_shifts": "The blank only adds HfO₂ to HfO₂, which should shift nothing, yet its vacuum step lies 0.26 ± 0.05 V from that of the stack with no layer, for an unknown cause. So the zero of these shifts is unsure by about that much, and those from the blank were mostly more negative than the measured ones.", "threshold_shift_of_all_cells_V": {"mean": -0.518, "standard_error": 0.065, "cells": 128, "mean_from_the_stack_with_no_layer": -0.254}, "r2SCAN": {"vacuum_step_hafnia_less_silica_eV": -0.293, "slab_gap_eV": 4.215, "highest_filled_state_shares": {"O": 0.95, "Si": 0.0, "Hf": 0.05, "La": 0.0, "Lu": 0.0}, "lowest_empty_state_shares": {"O": 0.56, "Si": 0.1, "Hf": 0.08, "La": 0.22, "Lu": 0.04}, "threshold_shift_V": -0.984, "largest_force_left_eV_per_angstrom": 0.094, "dopants": {"La": {"effective_coordination_number": 5.55, "oxygen_bond_angstrom": 2.439, "share_of_its_oxygens_on_Si": 0.41, "share_of_its_oxygens_on_Hf": 0.72}, "Lu": {"effective_coordination_number": 5.52, "oxygen_bond_angstrom": 2.222, "share_of_its_oxygens_on_Si": 0.45, "share_of_its_oxygens_on_Hf": 0.64}}, "Si_O_Si_bridges": 41, "oxygens_on_one_Si": 14, "O_O_bonds": 0}, "structure_from_the_learned_potentials": {"cell_angstrom": [10.5, 10.5, 30.0], "elements": "O O O O O O Si O Si Si Si O O O O O Si Si Si O O O O O O Si Si Si O O O Si O O O O Si O O O O Si O O O O Si Si O O Si Si O O Si O O O O O Si Si Si Si O O O Si O O O Si O O Hf O O Hf Hf Hf O O O Hf O O O O Hf O O O Hf O O Hf O O O O Hf O Hf O O Hf O O O O O O Hf Hf Hf O Hf Hf O O O Hf Hf O Hf O O O Hf O Hf O O O O O O O O Hf Hf O O Hf O La La O O O O O O Lu Lu La O O La O La La O O", "tags": "01000110010010111010110110011101111010000110111101110000110000011010101022221112112112212212212122211122122221112211111112221112121121212122221111111111111111111111", "positions_angstrom": [[2.609, 7.785, 8.505], [1.693, 8.355, 14.135], [5.663, 5.964, 8.722], [4.306, 8.141, 6.557], [8.296, 1.01, 6.394], [9.663, 6.041, 11.615], [7.949, 0.262, 11.666], [8.242, 5.737, 7.717], [5.286, 4.387, 8.656], [7.193, 3.12, 12.516], [10.488, 8.053, 6.671], [6.395, 3.799, 7.647], [3.782, 10.018, 13.667], [2.153, 3.563, 5.937], [5.219, 3.738, 10.119], [1.145, 9.788, 9.806], [0.776, 5.911, 11.43], [8.825, 5.439, 6.231], [1.276, 8.196, 9.354], [3.838, 4.085, 7.994], [4.697, 1.176, 10.349], [0.878, 3.425, 14.234], [0.274, 1.742, 6.227], [8.033, 1.886, 11.887], [7.631, 3.337, 14.076], [6.728, 1.001, 6.724], [0.624, 3.317, 6.471], [1.077, 6.656, 16.939], [7.78, 6.534, 10.027], [9.468, 10.465, 11.056], [6.477, 1.127, 8.352], [5.717, 0.28, 9.494], [1.246, 5.813, 12.964], [6.864, 10.272, 10.538], [4.33, 8.208, 15.369], [6.797, 8.0, 7.741], [0.25, 3.576, 9.614], [1.538, 8.068, 6.153], [9.853, 0.628, 8.421], [2.889, 5.972, 6.482], [6.051, 10.086, 6.3], [1.571, 4.872, 14.279], [0.474, 2.026, 10.198], [4.785, 4.361, 5.577], [7.521, 8.844, 15.729], [1.14, 4.614, 10.511], [3.009, 9.038, 14.717], [10.49, 0.467, 9.879], [9.567, 6.902, 5.933], [7.483, 4.514, 11.749], [8.026, 4.578, 15.127], [8.51, 5.283, 10.775], [9.976, 4.324, 5.901], [4.895, 9.647, 8.622], [7.15, 6.618, 8.534], [6.222, 2.207, 5.74], [2.572, 9.919, 16.094], [1.253, 7.286, 10.702], [7.487, 4.775, 5.468], [0.604, 3.731, 8.025], [3.409, 4.463, 6.46], [5.507, 8.925, 7.303], [6.265, 3.812, 6.026], [4.608, 2.615, 11.134], [6.671, 5.022, 15.966], [0.049, 7.833, 8.323], [5.647, 2.682, 12.408], [2.859, 7.511, 6.922], [9.219, 4.119, 9.86], [9.984, 9.557, 6.322], [7.581, 10.045, 13.069], [9.77, 0.587, 6.814], [8.904, 3.623, 22.518], [1.912, 8.874, 22.525], [7.155, 10.288, 23.003], [3.655, 1.228, 24.532], [8.21, 6.393, 18.004], [7.335, 4.524, 17.932], [4.43, 3.931, 19.226], [5.406, 2.375, 24.106], [5.577, 5.446, 18.535], [9.064, 4.126, 19.047], [3.66, 8.919, 24.483], [1.71, 8.825, 20.49], [3.272, 10.186, 20.823], [1.908, 6.152, 22.715], [7.158, 6.478, 24.527], [5.693, 8.132, 18.19], [7.156, 5.038, 23.002], [1.907, 3.624, 22.521], [2.227, 1.644, 17.575], [5.41, 3.621, 22.519], [3.656, 10.287, 23.007], [7.411, 5.542, 20.769], [8.906, 8.872, 22.521], [4.036, 1.568, 16.479], [0.158, 6.478, 24.53], [5.405, 0.9, 22.718], [7.157, 1.229, 24.528], [0.164, 10.173, 20.882], [0.537, 10.133, 16.978], [4.44, 3.374, 17.164], [8.906, 2.375, 24.103], [3.658, 3.67, 24.477], [3.735, 5.14, 20.812], [1.909, 7.623, 24.107], [1.907, 0.902, 22.717], [0.156, 1.23, 24.53], [3.658, 6.476, 24.528], [7.233, 10.467, 18.155], [1.834, 9.765, 18.672], [2.521, 4.372, 18.688], [0.157, 10.289, 23.006], [3.657, 5.038, 23.002], [2.56, 1.143, 19.531], [0.243, 7.973, 16.539], [6.091, 1.002, 19.438], [9.13, 6.25, 19.881], [6.88, 10.275, 20.853], [4.226, 2.127, 20.075], [8.494, 1.493, 19.962], [5.408, 7.624, 24.103], [1.907, 2.375, 24.105], [0.156, 8.92, 24.481], [9.653, 2.94, 20.541], [0.918, 5.557, 15.703], [8.655, 3.682, 16.39], [8.907, 0.899, 22.715], [1.889, 5.73, 20.033], [5.405, 8.872, 22.519], [7.605, 8.429, 17.666], [3.213, 2.084, 14.855], [5.408, 6.15, 22.713], [0.878, 2.27, 19.883], [7.154, 8.921, 24.478], [10.062, 1.374, 17.189], [7.157, 3.672, 24.479], [10.053, 10.183, 15.201], [0.154, 3.671, 24.477], [0.156, 5.039, 23.003], [8.907, 7.624, 24.106], [8.908, 6.151, 22.716], [3.054, 7.47, 19.773], [8.816, 9.974, 20.082], [0.512, 5.906, 18.28], [5.698, 7.211, 20.42], [4.406, 5.64, 16.107], [4.469, 0.334, 18.283], [9.513, 9.42, 18.232], [8.79, 5.835, 14.553], [6.426, 2.925, 18.869], [0.373, 7.329, 20.405], [3.152, 4.958, 14.476], [3.702, 8.795, 17.742], [5.851, 9.624, 14.403], [0.607, 3.389, 17.299], [2.643, 6.977, 17.129], [3.133, 2.736, 11.684], [9.881, 7.967, 14.338], [5.789, 0.769, 15.644], [8.195, 1.016, 15.905], [2.035, 1.577, 13.208], [8.024, 8.048, 19.887], [0.126, 4.896, 20.873]]}, "structure_after_r2SCAN": {"cell_angstrom": [10.5, 10.5, 30.0], "elements": "O O O O O O Si O Si Si Si O O O O O Si Si Si O O O O O O Si Si Si O O O Si O O O O Si O O O O Si O O O O Si Si O O Si Si O O Si O O O O O Si Si Si Si O O O Si O O O Si O O Hf O O Hf Hf Hf O O O Hf O O O O Hf O O O Hf O O Hf O O O O Hf O Hf O O Hf O O O O O O Hf Hf Hf O Hf Hf O O O Hf Hf O Hf O O O Hf O Hf O O O O O O O O Hf Hf O O Hf O La La O O O O O O Lu Lu La O O La O La La O O", "tags": "01000110010010111010110110011101111010000110111101110000110000011010101022221112112112212212212122211122122221112211111112221112121121212122221111111111111111111111", "positions_angstrom": [[2.609, 7.785, 8.505], [2.074, 8.287, 13.841], [5.663, 5.964, 8.722], [4.306, 8.141, 6.557], [8.296, 1.01, 6.394], [9.768, 6.077, 11.529], [8.062, 0.296, 11.501], [8.242, 5.737, 7.717], [5.286, 4.387, 8.656], [7.305, 3.124, 12.368], [10.488, 8.053, 6.671], [6.395, 3.799, 7.647], [4.177, 9.922, 13.39], [2.153, 3.563, 5.937], [5.244, 3.72, 10.103], [1.234, 9.822, 9.72], [0.877, 5.915, 11.357], [8.825, 5.439, 6.231], [1.291, 8.217, 9.338], [3.838, 4.085, 7.994], [4.823, 1.145, 10.42], [1.162, 3.363, 14.212], [0.274, 1.742, 6.227], [8.046, 1.929, 11.558], [7.963, 3.252, 13.858], [6.728, 1.001, 6.724], [0.624, 3.317, 6.471], [1.47, 6.685, 16.71], [7.819, 6.567, 10.004], [9.586, 10.463, 10.983], [6.477, 1.127, 8.352], [5.765, 0.247, 9.499], [1.394, 5.752, 12.855], [6.974, 10.178, 10.44], [4.707, 8.101, 15.09], [6.797, 8.0, 7.741], [0.302, 3.587, 9.607], [1.538, 8.068, 6.153], [9.853, 0.628, 8.421], [2.889, 5.972, 6.482], [6.051, 10.086, 6.3], [1.846, 4.819, 14.134], [0.558, 2.042, 10.159], [4.785, 4.361, 5.577], [8.019, 8.832, 15.444], [1.235, 4.644, 10.417], [3.396, 8.948, 14.427], [10.587, 0.496, 9.827], [9.567, 6.902, 5.933], [7.531, 4.577, 11.691], [8.398, 4.533, 14.867], [8.584, 5.325, 10.737], [9.976, 4.324, 5.901], [4.895, 9.647, 8.622], [7.15, 6.618, 8.534], [6.222, 2.207, 5.74], [3.0, 9.858, 15.79], [1.308, 7.338, 10.694], [7.487, 4.775, 5.468], [0.604, 3.731, 8.025], [3.409, 4.463, 6.46], [5.507, 8.925, 7.303], [6.265, 3.812, 6.026], [4.671, 2.607, 11.158], [7.053, 4.983, 15.703], [0.049, 7.833, 8.323], [5.744, 2.742, 12.402], [2.859, 7.511, 6.922], [9.28, 4.132, 9.852], [9.984, 9.557, 6.322], [7.836, 10.17, 12.954], [9.77, 0.587, 6.814], [9.366, 3.626, 22.206], [2.373, 8.877, 22.213], [7.616, 10.29, 22.692], [4.116, 1.231, 24.22], [8.653, 6.414, 17.702], [7.767, 4.547, 17.67], [4.849, 3.928, 18.919], [5.868, 2.378, 23.794], [5.984, 5.447, 18.226], [9.508, 4.119, 18.748], [4.122, 8.922, 24.172], [2.148, 8.827, 20.188], [3.701, 10.202, 20.517], [2.369, 6.155, 22.404], [7.619, 6.481, 24.216], [6.129, 8.135, 17.867], [7.618, 5.04, 22.69], [2.369, 3.627, 22.209], [2.546, 1.542, 17.227], [5.871, 3.624, 22.208], [4.118, 10.29, 22.695], [7.864, 5.537, 20.435], [9.368, 8.874, 22.21], [4.419, 1.546, 16.192], [0.62, 6.481, 24.218], [5.867, 0.903, 22.406], [7.618, 1.232, 24.216], [0.606, 10.184, 20.569], [0.993, 10.219, 16.708], [4.757, 3.36, 16.871], [9.367, 2.378, 23.791], [4.12, 3.672, 24.166], [4.21, 5.161, 20.511], [2.37, 7.626, 23.796], [2.369, 0.904, 22.405], [0.618, 1.232, 24.218], [4.12, 6.479, 24.216], [7.643, 10.466, 17.862], [2.271, 9.745, 18.376], [2.915, 4.347, 18.446], [0.618, 10.291, 22.694], [4.119, 5.04, 22.69], [3.002, 1.135, 19.217], [0.675, 8.019, 16.291], [6.533, 1.011, 19.145], [9.603, 6.276, 19.587], [7.319, 10.273, 20.547], [4.652, 2.136, 19.778], [8.871, 1.526, 19.676], [5.869, 7.627, 23.792], [2.368, 2.377, 23.794], [0.618, 8.923, 24.169], [10.084, 2.936, 20.247], [1.227, 5.565, 15.519], [9.052, 3.669, 16.122], [9.368, 0.902, 22.404], [2.34, 5.732, 19.781], [5.867, 8.875, 22.207], [8.049, 8.433, 17.395], [3.587, 2.003, 14.557], [5.869, 6.152, 22.401], [1.286, 2.246, 19.557], [7.616, 8.923, 24.166], [10.408, 1.392, 16.918], [7.618, 3.674, 24.168], [10.596, 10.281, 14.862], [0.615, 3.674, 24.165], [0.618, 5.042, 22.691], [9.369, 7.627, 23.795], [9.369, 6.154, 22.404], [3.5, 7.482, 19.465], [9.26, 10.007, 19.768], [0.922, 5.969, 18.07], [6.131, 7.19, 20.102], [4.79, 5.616, 15.805], [4.847, 0.349, 17.995], [9.951, 9.476, 17.93], [9.142, 5.785, 14.269], [6.831, 2.926, 18.518], [0.825, 7.329, 20.188], [3.429, 4.912, 14.249], [4.121, 8.769, 17.467], [6.201, 9.555, 14.21], [0.97, 3.397, 17.056], [3.047, 6.948, 16.855], [3.18, 2.702, 11.647], [10.254, 7.948, 14.139], [6.157, 0.724, 15.414], [8.596, 1.017, 15.604], [2.166, 1.398, 13.177], [8.487, 8.07, 19.576], [0.573, 4.881, 20.571]]}, "run_times": ["melt and quench of 2 cells with the learned potential PET-MAD, 64 runs (164 atoms): 2,238 to 6,788 s each on 4 vCPUs (AMD EPYC, Intel Xeon).", "r²SCAN relaxation, 128 runs (164 atoms): 142 to 1,430 s each on 16 vCPUs (AMD EPYC, Intel Xeon).", "HSE06 single point, 4 runs (164 atoms): 454 to 847 s each on 16 vCPUs (AMD EPYC, Intel Xeon)."]}